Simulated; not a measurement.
{"formula": "Ni3PtO6", "space_group": "P2_1/c", "property": "magnetic ground state among collinear orders", "method": {"name": "r²SCAN+U (U = 2.4 eV on Ni)", "program": "dft", "known_error": "On oxides and halides with a U in our tests, it told rightly whether a magnet has a net moment or is an antiferromagnet in 158 of 184, missed measured ordered moments by 0.3 μB on average, and gave an order to 10 of 11 that really have none. Its competing phases and elements may have used any of our builds. Put on one zero, their energies agreed within 0.13 meV per atom in nine of ten, but about one magnetic run in fifty ended in another state."}, "notes": ["The moments are spins alone, and a site's is that within a sphere whose radius is about 0.4 of its atom's shortest bond.", "A label such as Ni1 counts that element's sites, in the structure's order.", "The values with spin–orbit coupling rest on a further run, with no atom moved and the spins started along c. All the others leave it out.", "The polarisation is averaged over about 0.1 eV."], "caution": "Some of these results are doubtful; see the notes after them.", "values": {"magnetic_order": "ferromagnetic", "kind_of_order_is_decided_in_this_method": true, "net_moment_μB_per_formula_unit": 4.0, "magnetisation_T": 0.47, "site_moments_μB": {"Ni1": 1.38, "Ni2": 1.47, "Pt": -0.19, "O1": -0.05, "O2": -0.05, "O3": -0.04}, "spin_polarisation_at_fermi_level_percent": 100, "whole_band_gap_of_the_insulating_spin_eV": 2.21, "with_spin_orbit": {"sizes_of_spin_moments_μB": {"Ni": 1.44, "Pt": 0.19}, "net_spin_moment_μB_per_formula_unit": 4.04}, "without_it_on_the_same_k_points": {"sizes_of_spin_moments_μB": {"Ni": 1.44, "Pt": 0.19}, "net_spin_moment_μB_per_formula_unit": 4.0}, "list_of_orders": [{"order": "parallel spins", "energy_meV_per_magnetic_atom": 0}, {"order": "spins opposed in all of the Ni1–Ni2 pairs at 2.74 Å, half at 3.39 Å and half of the Ni2–Ni2 pairs at 3.70 Å", "energy_meV_per_magnetic_atom": 35}, {"order": "spins opposed in none of the Ni1–Ni2 pairs at 2.74 Å, all at 3.39 Å and all of the Ni2–Ni2 pairs at 3.70 Å", "energy_meV_per_magnetic_atom": 35}]}, "structure": {"cell": {"a": 5.085, "b": 5.113, "c": 9.105, "beta": 123.36}, "sites": [["Ni", "2a", 0, 0, 0], ["Ni", "4e", 0.2009, 0.0566, 0.7032], ["Pt", "2d", 0.5, 0, 0.5], ["O", "4e", 0.1253, 0.1771, 0.4627], ["O", "4e", 0.1968, 0.6962, 0.39], ["O", "4e", 0.4151, 0.1029, 0.2687]], "relaxed_in": "r²SCAN+U (U = 2.4 eV on Ni)", "starting_structure": "a calculated one from the Alexandria database"}, "ground_state": {"method": "r²SCAN+U", "program": "dft", "energy_above_hull_meV_per_atom": 102}, "notes_on_the_results": {"notes": ["By their coarse meshes of k-points, the list's energies can be several meV off.", "Another structure of this formula, one from Alexandria in space group R3, lies 85 meV per atom below the crystal.", "The pairs that O bridges at over 140° are Ni–O–Pt at 3.61 Å (141°), all opposed.", "This is the lowest state found from 11 collinear starts. The list's distances and energies, per Ni, are from rougher runs with fewer k-points, on the structure relaxed from parallel spins. With the two compared states relaxed and with the full k-points, the best other state (spins opposed in none of the Ni1–Ni2 pairs at 2.74 Å, all at 3.39 Å and all of Ni2–Ni2 at 3.70 Å) lies 28 meV per Ni higher. The list leaves out further states, from +37 up.", "The electrons with a U may settle in several states, and this is the lowest that a search found in this cell.", "It is a half-metal, with its gap in the minority spin.", "The crystal comes out as a metal with its U, which suits insulators: a U favours moments, and an order of charges or orbitals that would open a gap can be missed."]}}